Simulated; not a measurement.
{"formula": "ZrPd9Te2", "space_group": "P4/mmm", "property": "optical response and colour of a metal", "method": {"name": "r²SCAN", "program": "dft", "known_error": "In our tests on 21 metals, its reflectance near 633 nm missed the measured one by 4 percentage points in the median, but by 19 to 28 in copper, TiN and AuAl₂, and in an earlier test by 38 in VN."}, "notes": ["The spectrum is that of independent particles, without local fields or spin–orbit coupling. The free electrons' damping isn't calculated, but taken as 0.1 eV. The transitions between bands are smeared by 0.1 eV, and their lifetimes, which would smooth peaks and dips, are left out.", "A reflectance is a flat surface's at normal incidence, and the colour is that of its mirror reflection in daylight. They and ε are means over polarisations. The film is free-standing and has that mean ε, and the sunlight is AM1.5G. The sphere is far smaller than the wavelength, and a value for a range is a mean over photon energy.", "The lowest plasmon is taken as the first energy at which ε₁ rises through zero with an ε₂ under 2, or under 5 if that zero is sharp. The strongest peak of energy loss can lie far higher. Over 8 eV ε₁ often grazes zero, so the plasmon can be many eV wide, and another zero could have counted. Its energy hasn't been tested against measurement."], "values": {"unscreened_plasma_energy_of_free_electrons_eV": 3.11, "least_unscreened_plasma_energy_over_polarisations_eV": 2.26, "polarisation_of_plasmon_and_onset": "across c", "lowest_plasmon_eV": 12.63, "interband_onset_eV": null, "reflectance_percent": {"450 nm": 53, "550 nm": 57, "633 nm": 52, "650 nm": 52}, "permittivity_at_633_nm": {"ε1": 6.1, "ε2": 23}, "interband_ε2": {"0.5 eV": 85, "0.75 eV": 48, "1 eV": 31, "1.25 eV": 18, "1.5 eV": 17, "2 eV": 24, "3 eV": 13, "5 eV": 8.3}, "colour_CIELAB": {"L*": 80, "a*": -3, "b*": 2, "C*": 4}, "sunlight_absorbed_by_an_opaque_piece_percent": 43, "daylight_through_a_10_nm_film_percent": 18, "width_of_hyperbolic_range_eV": 0.0, "absorption_of_a_small_sphere_in_water_um2_per_um3": {"400 to 700 nm": 14, "700 to 1350 nm": 6.0}, "mean_interband_ε2_from_800_to_2500_nm": 35}, "structure": {"cell": {"a": 4.007, "c": 12.439}, "sites": [["Zr", "1a", 0, 0, 0], ["Pd", "1c", 0.5, 0.5, 0], ["Pd", "2e", 0, 0.5, 0.5], ["Pd", "2h", 0.5, 0.5, 0.3219], ["Pd", "4i", 0, 0.5, 0.1564], ["Te", "2g", 0, 0, 0.3405]], "relaxed_in": "r²SCAN", "starting_structure": "a calculated one from the Alexandria database"}, "ground_state": {"method": "r²SCAN", "program": "dft", "energy_above_hull_meV_per_atom": 79, "magnetic_order": "none"}, "notes_on_the_results": {"notes": ["The free electrons' plasma energy is 3.11 eV (3.5 across c and 2.3 along c). The plasmon is given for light polarised across c, where the crystal conducts best. That polarisation's ε₁ first rises through zero at 1.29 eV, but with an ε₂ of 17 that is too damped to count as a plasmon. The lowest zero that is sharp, or has little loss, is the plasmon at 12.63 eV.", "Up to 8 eV, the mean ε₂ of the transitions between bands has a local peak of 26 at 2.1 eV. For light polarised across c, the ε₂ of the transitions between bands is already over 1 at 0.3 eV, the lowest energy that is looked at, so no onset is given. A clear window, in which it stays under 1 just above the plasmon, is looked for only where the plasmon lies under 5 eV.", "At 633 nm, depending on the polarisation, it reflects 54% across c and 50% along c, a contrast of 4 points.", "Between 0.5 and 5 eV, a small sphere of it in water absorbs with its most prominent peak at 1.35 eV, where its cross-section for each volume is 7.8 μm² per μm³ and ε is −2.0 + 16i for the polarisation that absorbs most. By 5 eV that cross-section has risen further, to 61. The sphere's plasmon needs ε₁ near −3.5 and a small ε₂.", "From 2.16 eV to 2.38 eV, ε₁ is negative for one polarisation and positive for another, and that is the widest of several such stretches. But to count as hyperbolic it has to be larger in size than ε₂ in both, and no such range is 0.05 eV wide. Within that stretch it comes nearest at 2.29 eV, where ε is −2.5 + 22i across c and 3.0 + 25i along c."]}, "run_times": {"this_property": ["r²SCAN single point with independent-particle optics (12 atoms, 288 k-points, 215 bands, k·p interpolation between the k-points): 5.2 min on 4 vCPUs (Intel Xeon)."]}}